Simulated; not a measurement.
{"formula": "Cs2SrMgSb2", "space_group": "Ibam", "property": "Mössbauer parameters", "of": {"nucleus": "121Sb"}, "method": {"name": "r²SCAN+rVV10", "program": "dft", "known_error": "In our tests its isomer shifts missed 16 measured ones by 0.5 mm/s on average, and its quadrupole couplings missed 83 measured ones of various elements, three of them Sb's, by 10% in the median."}, "notes": ["The parameters are for atoms at rest. Velocities are for the γ ray of 37.13 keV. The coupling is eQVzz, for the ground level's tabulated quadrupole moment Q of −543 mb (Stone, IAEA, INDC(NDS)-0833, 2021).", "The isomer shift is against InSb, from the density at the nucleus by a straight line that is fitted to the measured shifts of 16 sites. In our tests that line put InSb itself at +0.47 mm/s, and not at zero. How well it ranks similar crystals hasn't been tested.", "Spin–orbit coupling is left out, which can move the gradients at and beside Sb. In our tests it moved some heavy elements' by next to nothing, and Bi's in Bi₂Se₃ by over half.", "The remaining notes are on the crystal's structure and ground state.", "The gap in r²SCAN+rVV10 is typically 20 to 30% too narrow, by our tests."], "values": {"sites": {"Sb": {"isomer_shift_mm_per_s": 1.16, "quadrupole_coupling_mm_per_s": 4.62, "Vzz_1e21_V_per_m2": -10.5, "asymmetry": 0.71, "Vzz_axis": "at 86° to its shortest bond (to Mg)"}}}, "structure": {"cell": {"a": 7.589, "b": 17.316, "c": 7.547}, "sites": [["Cs", "8j", 0.2384, 0.3188, 0], ["Sr", "4a", 0, 0, 0.25], ["Mg", "4b", 0.5, 0, 0.25], ["Sb", "8j", 0.2197, 0.592, 0]], "relaxed_in": "r²SCAN+rVV10", "starting_structure": "a calculated one from the Alexandria database"}, "ground_state": {"method": "r²SCAN+rVV10", "program": "dft", "energy_above_hull_meV_per_atom": 23, "magnetic_order": "none"}, "notes_on_the_results": {"notes": ["By Löwdin's projections, Sb's valence shell holds 1.61 s and 4.26 p electrons, of which the p orbital along the axis of Vzz holds 1.43 electrons, and the two across it 1.42 each on average. These counts move charge from anions to cations, so they compare only between sites with like neighbours, and to about 0.03 electron. In our tests an imbalance of under 0.2 electron followed the gradient poorly. In a few test crystals an s electron was worth about −19 mm/s of shift, and a p electron +1."]}, "run_times": {"this_property": ["r²SCAN+rVV10 single point with electric field gradients (12 atoms, 75 k-points): 42 s on 4 vCPUs (Intel Xeon).", "r²SCAN+rVV10 single point (12 atoms, 75 k-points): 80 s on 4 vCPUs (Intel Xeon).", "Together these used 8.1 vCPU-minutes."]}}